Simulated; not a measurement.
{"formula": "CsNaTiO3", "space_group": "Cmcm", "property": "point defect", "of": {"defect": "Ba on Cs's site"}, "method": {"name": "DD-RSH-CAM supercell at one k-point, with the atoms held where r²SCAN left them after a search in PBEsol, and corrected for its size", "program": "Our DFT code for the hybrid's energies, with VASP 6.6.1 for the search and the defect's orbitals, our DFT code for the band gap and the permittivities, and pydefect 0.10.1 for the correction", "known_error": "Seventeen donors' levels were 0.19 eV from measured ones on average, but the six deeper than 0.1 eV were 0.4 off and the worst 1.7. Those checks against measurement, and any on this hybrid's levels in the notes, took its energies from VASP, and weren't repeated with our DFT code's, which are used here."}, "notes": ["Charges from +1 to −1 were calculated, in a supercell of 72 atoms whose images lie 11.2 Å apart. There, at one mean-value k-point, away from Γ, VASP relaxed ten defect structures with PBEsol, and then, with r²SCAN, the best at each charge that the defect held. A relaxation stops, often at its first step in the second functional, once it is predicted to gain under 4 meV more in the first or 8 meV in the second, and that gain is counted. One that runs out of steps may have up to 50 meV left. The size correction (after Kumagai and Oba) uses a static permittivity of 7.4 to 16.1 by axis.", "Only the nearest neighbours are listed, so longer bonds may be left out.", "The remaining notes are on the crystal's structure and ground state.", "In a wide-gap oxide of Ti, V, Nb, Ta, Mo or W, the gap in r²SCAN is typically 0 to 15% below the measured edge of absorption, by our tests."], "caution": "Some of these results are doubtful; see the notes after them.", "values": {"host_band_gap_eV": 7.2, "stable_charges": [1, 0], "further_charges_may_be_stable": true, "transition_levels": [{"charges": "+1/0", "above_valence_band_eV": 5.42, "below_conduction_band_eV": 1.78}]}, "structure": {"cell": {"a": 6.007, "b": 11.207, "c": 5.627}, "sites": [["Cs", "4c", 0, 0.2317, 0.25], ["Na", "4c", 0, 0.9265, 0.25], ["Ti", "4c", 0, 0.5484, 0.25], ["O", "4c", 0, 0.7045, 0.25], ["O", "8e", 0.2885, 0, 0]], "relaxed_in": "r²SCAN", "starting_structure": "a calculated one from the Materials Project"}, "ground_state": {"method": "r²SCAN", "program": "our DFT code", "energy_above_hull_meV_per_atom": 0, "magnetic_order": "none"}, "notes_on_the_results": {"notes": ["VASP then ran DD-RSH-CAM on two of the defect's structures and on the perfect cell, with the atoms held. Those are the states that were stable in r²SCAN or might become so, and the hybrid hasn't tested any other charge. The valence-band top is the perfect cell's highest level, moved by r²SCAN's step from its k-point to the true top, and the gap of 7.2 eV is DD-RSH-CAM's by our DFT code. DD-RSH-CAM's share of exact exchange falls from 100% at short range to 29% at long range, which is the inverse of the crystal's electronic permittivity, and is half way between at 0.4 Å. Where a band edge is made of d levels whose shell isn't full, DD-RSH-CAM's gap can be far too wide: by 1 to 3 eV in the monoxides from MnO to NiO (Liu et al., 2020, J. Phys.: Condens. Matter 32, 015502). In our tests it is 0.7 eV too wide in TiO₂, whose shell is empty, and in LiCoO₂, whose cobalt has no moment, it is 6.5 eV where HSE06 gives 4.2. Our DFT code then ran each of VASP's DD-RSH-CAM supercells again, with its own PAW files, starting from VASP's spins, and sought no other spin. The hybrid's energies and forces, the potentials for its size corrections and the perfect cell's levels are all our DFT code's. VASP's runs give only the shapes and heights of the defect's orbitals, which decide whether a state counts, and the atoms' shares of the spin.", "As the Fermi level rises through the gap, the defect's charge goes from +1 to 0. (+1/0) lies 5.42 eV above the valence-band top and 1.78 eV below the conduction-band bottom. No negative state was found to be stable in the gap (but no starting structure put a second electron into the first one's distortion).", "Counting from the valence-band top, the study from r²SCAN's energies, in HSE06's gap of 5.2 eV, has (+1/0) at 4.17 eV. That puts (+1/0) 0.99 eV below HSE06's conduction-band bottom. That study's energy at a charge of 0 isn't plain r²SCAN's, whose self-interaction tends to spread a carrier. The trapped electron's energy is taken from its orbital, as calculated in the same structure without that carrier. That study's figures are by VASP.", "At a charge of +1, it has 8 O at 2.69 to 3.34 Å and 3 Na at 3.36 to 3.48 Å, where Cs had 8 O at 2.90 to 3.42 Å and 3 Na at 3.33 to 3.42 Å. At a charge of 0, with one unpaired electron and 92% of the atoms' spin on one Ti, it has 8 O at 2.65 to 3.40 Å and 3 Na at 3.38 to 3.53 Å, where Cs had 8 O at 2.90 to 3.42 Å and 3 Na at 3.33 to 3.42 Å.", "At a charge of 0, DD-RSH-CAM leaves a force of 1.4 eV/Å, net of any in the perfect cell, on an atom, so that state might gain up to some tenths of an eV by relaxing. With self-interaction taken out, the study in r²SCAN traps an electron 0.99 eV from the conduction-band bottom, at a charge of 0. Methods can differ by half an eV or more on such a carrier, even on one structure.", "At a charge of −1 the extra electrons spread widely from each of the search's usual starting structures that settled in PBEsol, whose conduction band lies too low. So four distorted starting structures were relaxed again at a k-point where that band lies 0.17 eV higher. None gave a settled structure with those electrons localised in the gap. A DX centre isn't ruled out."]}, "run_times": {"this_property": ["Our DFT code, r²SCAN DFPT permittivity and Born charges with their ground state (12 atoms, 48 k-points, further k-points of its own for the field's response): 11 s on 16 vCPUs (AMD EPYC).", "Our DFT code, RPA@r²SCAN dielectric matrix at one q-point with its ground state (12 atoms, 4 k-points, 790 empty bands, 150 eV screening cutoff): 12 s on 16 vCPUs (Intel Xeon).", "Our DFT code, DD-RSH-CAM single point (12 atoms, 36 k-points): 27 s on 16 vCPUs (Intel Xeon).", "Our DFT code, DD-RSH-CAM's screened stand-in single point with band energies, 2 runs (12 atoms, 36 k-points, bands at 1 k-point): 37 to 55 s each on 16 vCPUs (Intel Xeon).", "Our DFT code, r²SCAN single point (12 atoms, 48 k-points): 11 s on 4 vCPUs (Intel Xeon).", "Our DFT code, HSE06 single point with band energies, 2 runs (12 atoms, 36 k-points, bands at 1 k-point): 20 s each on 16 vCPUs (AMD EPYC).", "Our DFT code, r²SCAN single point with band energies (12 atoms, 90 k-points, bands at 4 k-points): 15 s on 4 vCPUs (Intel Xeon).", "Our DFT code, r²SCAN DFPT Γ-point phonons, permittivity and Born charges with their ground state (12 atoms, 48 k-points, further k-points of its own for the field's response): 19 s on 16 vCPUs (AMD EPYC).", "pydefect, finite-size charge corrections, 18 runs: 2 to 3 s each on 4 vCPUs, summing to 46 s.", "Our DFT code, DD-RSH-CAM single point of a supercell, 3 runs (72 atoms, 1 k-point): from 5.3 min to 45 min (spin-polarised) on 4 vCPUs (Intel Xeon), summing to 67 min.", "Its runs, timed or not, include those on the perfect crystal, and the semilocal search for the defect's structures."]}}